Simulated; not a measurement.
{"formula": "P4N4Cl8", "space_group": "P4_2/n", "property": "relaxed structure and formation energy", "method": {"name": "r²SCAN+rVV10", "program": "dft", "known_error": "On crystals of molecules or chains in our tests, it missed measured formation enthalpies by 0.07 eV per atom and volumes by 3% on average. Its competing phases and elements may have used any of our builds. Put on one zero, their energies agreed within 0.13 meV per atom in nine of ten, but about one magnetic run in fifty ended in another state."}, "notes": ["The hull is built from a list of measured and predicted phases of these elements, in the same method. Most of those were relaxed by a learned potential and then loosely by DFT, which in a few left the potential's cell as it was.", "The cohesive energy is relative to free atoms, and not to free molecules.", "A label such as Cl1 counts that element's sites, in the structure's order.", "The formation energy is relative to black P (measured enthalpies usually start from red P or else from white P, which lies higher), N₂ molecules and Cl₂ molecules.", "A real form can lie above another if it is made at high pressure or temperature. DFT can also misrank two forms, as r²SCAN puts rutile above anatase, and hcp Co above bcc.", "In a crystal of molecules, the gap in r²SCAN+rVV10 was typically 35 to 45% narrower than by G₀W₀ in our tests."], "values": {"formation_energy_eV_per_atom": -0.774, "energy_above_hull_meV_per_atom": 6, "cohesive_energy_eV_per_atom": 3.52, "band_gap_eV": 4.4, "gap_is_direct": false, "least_direct_gap_eV": 4.45, "density_g_per_cm3": 2.3, "volume_Å3_per_atom": 20.88, "magnetic_order": "none", "dimensions_of_bonding": 0, "is_polar": false, "nearest_neighbours_Å": {"P–N": 1.57, "P–Cl": 2.01}, "neighbours": {"P": "2 N at 1.57 Å (120° apart) and 2 Cl at 2.01 Å", "N": "2 P at 1.57 Å (131° apart)", "Cl1": "1 P at 2.01 Å", "Cl2": "1 P at 2.01 Å"}, "lowest_mixture_of_other_formulas": [{"formula": "P6N7Cl9", "space_group": "C2/c", "share_of_atoms": 0.55, "formation_energy_eV_per_atom": -0.71, "structure_is_from": "the Materials Project"}, {"formula": "P4N3Cl11", "space_group": "R3", "share_of_atoms": 0.45, "formation_energy_eV_per_atom": -0.781, "structure_is_from": "the Materials Project"}], "energy_above_that_mixture_meV_per_atom": -32}, "measured": ["Measured at an unlisted temperature: a = 10.820 Å and c = 5.950 Å (Recueil des Travaux Chimiques des Pays-Bas et de la Belgique, 1939; COD 1010890). Cells that old were often given in kX units, and so may be 0.2% too short. The relaxed volume is 4.1% smaller. In the measured cell, the relaxed fractional coordinates put every atom within 0.26 Å of its measured place. One P atom's 2 nearest N in the measured crystal lie at a mean of 1.67 Å, and in the relaxed one the same atoms lie at a mean of 1.57 Å. Either the calculation or the measurement may be at fault, since published coordinates are often much less sure than the cell.", "Measured: density 2.18 g/cm³ (pycnometry).", "Measured: formation enthalpy -259.2 kcal/mol (combustion calorimetry).", "Measured: formation enthalpy -259.2 kcal/mol, or -0.7025 eV/atom (combustion calorimetry).", "Measured on PNCl2 (Pnma): volume 23.65 Å³/atom (diffraction).", "Measured on PNCl2 (Pnma): volume 22.48 Å³/atom (120 K, diffraction)."], "structure": {"origin_choice": 2, "cell": {"a": 10.693, "c": 5.844}, "sites": [["P", "8g", 0.0729, 0.2038, 0.1877], ["N", "8g", 0.1111, 0.3455, 0.1658], ["Cl", "8g", 0.05, 0.1428, 0.8658], ["Cl", "8g", 0.0997, 0.8079, 0.6792]], "relaxed_in": "r²SCAN+rVV10", "before_relaxation": {"source": "a measured one from the Crystallography Open Database", "space_group": "P4_2/n", "origin_choice": 2, "cell": {"a": 10.82, "c": 5.95}, "sites": [["P", "8g", 0.074, 0.209, 0.17], ["N", "8g", 0.125, 0.355, 0.135], ["Cl", "8g", 0.051, 0.148, 0.86], ["Cl", "8g", 0.094, 0.807, 0.685]]}}, "notes_on_the_results": {"notes": ["DFT reaches this structure both by itself and after a learned potential has taken the relaxation's first steps. No distortion of lower symmetry was looked for, except any that an order of spins or orbitals brings, so the crystal may be unstable against one.", "Through its 2 N and 2 Cl, P shares corners with 2 P (P–N–P 131°).", "The strongest bonds, judged by their lengths, form separate P₄N₄Cl₈ groups, and the shortest contact between those is N–Cl at 3.32 Å.", "The crystal lies 6 meV per atom above another structure of this formula, one from our own calculations in space group P4_1, whose strongest bonds, judged by their lengths, form chains. That structure has a formation energy of −0.780 eV per atom and 21.3 Å³ per atom, and is listed with 16 atoms in its primitive cell. On its own mesh of k-points, that structure's gap is 5.1 eV in r²SCAN+rVV10.", "The relaxed crystal is itself among the listed phases, one from the Materials Project, and the Materials Project or the COD lists a sample in its space group.", "No moments survive from a start with parallel spins.", "The band gap is indirect, from Γ to a point near k = (0, 0, 0.37). The least direct gap lies at a point near k = (0, 0, 0.33). Here k is in the reciprocal axes of the conventional cell."]}, "run_times": {"relaxation_and_ground_state": ["The learned potential PET-MAD, first guess at the structure, which DFT may not use (32 atoms): 15 s on 4 vCPUs (AMD EPYC).", "r²SCAN+rVV10 single point, 2 runs (32 atoms, 16 k-points, spin-polarised): 38 to 49 s each on 4 vCPUs (Intel Xeon).", "r²SCAN+rVV10 relaxation, 2 runs (32 atoms, 7 steps): 19 s (8 k-points) and 47 s (16 k-points) on 4 vCPUs.", "r²SCAN+rVV10 relaxation, 2 runs (32 atoms): 8 s (8 k-points, 4 steps) and 12 s (72 k-points, 2 steps) on 16 vCPUs (AMD EPYC).", "r²SCAN+rVV10 single point with band energies (32 atoms, 16 k-points, bands at 28 k-points): 3 s on one H100 GPU.", "r²SCAN+rVV10 single point with band energies (32 atoms, 16 k-points, bands at 16 k-points): 10 s on 16 vCPUs (AMD EPYC).", "Together these used 19 vCPU-minutes and 3 s of an H100."]}}